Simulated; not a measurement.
{"formula": "Co3CrO8", "space_group": "C2/m", "property": "orbital make-up of the electronic states", "method": {"name": "r²SCAN+U+rVV10 (U = 2.3 eV on Co and 1 eV on Cr), with Löwdin's projections of the states", "program": "our DFT code", "known_error": "In our tests on eleven compounds of Cr to Ni, VASP's U, which acts on other orbitals than our DFT code's, gave the d states 1 to 9 points more of the valence edge, in one made the lowest empty state another band's, and moved the d states' centre up by up to 0.4 eV and the anion's p down by up to 0.6 in the five where those were compared, while another choice of orbitals often changes a share by 10 to 60% of itself."}, "notes": ["Our DFT code projects the states on free atoms' orbitals, made orthogonal by Löwdin's method, and our own script averages over energy, so counts and shares are approximate.", "A shell's centre is the mean energy of the middle 80% of its filled states, over all its element's atoms, and its marks are the means around their 10% and 90% points. Its count includes its share of the bonds, so a formally empty shell has one too.", "What a shell has below the lowest energy that is counted, as in the 2s bands of N, O and F, is left out, so its count can be short.", "Energies are from the valence-band top, and states are counted down to −12 eV. A shell may have gaps between its marks, so its centre is a mean and needn't be a level. Weight in a distant band can pull a mark far out, and the centre too.", "The U lowers the filled states of the shell that it acts on and raises the empty ones, so these figures depend on its size.", "The shares of the highest filled and the lowest empty state are means over any states that are degenerate with them. Those within 0.3 eV can differ, since a flatter band nearby can outweigh that state.", "The rest of the states lies in shells that aren't named, such as most elements' outer s, or in no orbital, as between the atoms. Most metals' empty p shells aren't projected on, so their neighbours' counts and shares take in part of that weight.", "The remaining notes are on the crystal's structure and ground state.", "In our tests on oxides, the gap in r²SCAN with a U missed measured ones by 0.5 eV on average, and was about as often too wide as too narrow.", "r²SCAN+U+rVV10 can choose the wrong magnetic order, or give one to a crystal that really has none.", "With a U, an order of the d orbitals can distort a crystal far more than it really does."], "caution": "The crystal's structure or ground state is in some doubt; see the notes after the results.", "values": {"filled_shells": {"Co 3d": {"electrons_per_atom": 6.9, "centre_eV": -3.81, "lower_mark_eV": -6.2, "upper_mark_eV": -1.2}, "Cr 3d": {"electrons_per_atom": 3.9, "centre_eV": -3.2, "lower_mark_eV": -6.0, "upper_mark_eV": -0.4}, "O 2p": {"electrons_per_atom": 4.8, "centre_eV": -3.22, "lower_mark_eV": -5.9, "upper_mark_eV": -0.8}}, "shares_within_0.3_eV_of_the_valence_band_top_percent": {"O 2p": 59, "Cr 3d": 32, "Co 3d": 5, "the rest": 3}, "shares_within_0.3_eV_of_the_conduction_band_bottom_percent": {"Cr 3d": 64, "O 2p": 17, "Co 3d": 16, "the rest": 3}, "shares_of_the_highest_filled_state_percent": {"O 2p": 58, "Cr 3d": 35, "Co 3d": 4, "the rest": 3}, "shares_of_the_lowest_empty_state_percent": {"Cr 3d": 70, "Co 3d": 16, "O 2p": 11, "the rest": 3}, "other_spins_edge_below_the_valence_band_top_eV": 0.33, "other_spins_edge_above_the_conduction_band_bottom_eV": 0.57, "top_and_bottom_have_opposite_spins": false}, "structure": {"cell": {"a": 9.405, "b": 5.593, "c": 5.449, "beta": 122.42}, "sites": [["Co", "2a", 0, 0, 0], ["Co", "4f", 0.25, 0.25, 0.5], ["Cr", "2b", 0, 0.5, 0], ["O", "4i", 0.2352, 0, 0.2563], ["O", "4i", 0.2586, 0, 0.7323], ["O", "8j", 0.0153, 0.2477, 0.2436]], "relaxed_in": "r²SCAN+U+rVV10 (U = 2.3 eV on Co and 1 eV on Cr)", "starting_structure": "a calculated one from the Alexandria database"}, "ground_state": {"method": "r²SCAN+U+rVV10", "program": "our DFT code", "energy_above_hull_meV_per_atom": 237, "magnetic_order": "ferrimagnetic", "kind_of_order_is_decided_in_this_method": false}, "notes_on_the_results": {"notes": ["The remaining notes are on the crystal's structure and ground state.", "The crystal's relaxation began in space group R-3m with 12 atoms in the primitive cell, and didn't keep that symmetry.", "Another structure of this formula, one from the Materials Project in space group P6_3mc, lies 46 meV per atom below the crystal.", "The magnetic order is undecided, since the lowest states are too close to rank with confidence.", "The gap depends on the order: in r²SCAN+U+rVV10 and on the same k-points, another state, with opposed spins and no net moment, has a gap that is 0.06 eV wider.", "The electrons with a U may settle in several states, and this is the lowest that a search found in this cell."]}, "run_times": {"this_property": ["Our DFT code, r²SCAN+U+rVV10 single point with density of states (12 atoms, 7×7×7 k-mesh, 12×12×12 k-mesh for the density of states, spin-polarised): 77 s on 16 vCPUs (AMD EPYC)."]}}